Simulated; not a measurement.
{"subject": "Diffusion of one Mo adatom on Co(0001) with Ru in a quarter of its top layer", "series": ["Adatoms on Co(0001) with Ru in a quarter of its top layer, in which the adatom changes", "Mo adatoms on Co(0001), with a solute in a quarter of its top layer, in which the solute changes"], "substrate": "The cell has Co₆₀Ru₄ and one adatom, in 10.06 × 10.06 Å at 60°, and is 22.0 Å high. It was cut from the hcp crystal (a = 2.516 Å in RPBE, and r²SCAN+rVV10's c/a of 1.626), with close-packed rows along x, and its lowest 32 atoms are held. The added element's arrangement is a chosen model, p(2×2), and wasn't compared with others, such as mixed, clustered or misfitted ones. In RPBE the slab's moments of over 0.3 μB are all parallel. The clean slab was relaxed in each semilocal method, also from one random shake, which found nothing lower by over 0.02 eV. No other reconstruction was tried, whatever the real face does.", "method": {"RPBE": "Plane-wave PAW in the DFT code, with a cutoff of 420 eV (the middle of a smooth one), 3 × 3 k-points centred on Γ, Gaussian smearing of 0.15 eV extrapolated to zero, and a dipole correction. Spin is collinear, with a free moment. Each site and saddle is converged to 0.03 eV/Å on DFT's own forces, and each saddle's DFT curvature along its path is negative or nearly zero, unless a doubt says otherwise. Forces had an SCF tolerance of 1e-6 eV an atom, which is looser than the default. Each energy had the default, and the program's search for lower electronic states. In a magnetic slab that search keeps the order of the slab's moments.", "r²SCAN+rVV10": "Converged in the same way at its own lattice constant (-2.1%), with a cutoff of 510 eV. Its points began at RPBE's, and it had no search of its own for other sites or paths.", "search": "The learned potential PET-OMat-S v1.0.0, corrected to this case's 20 RPBE points, proposed the structures. From 10 unlike places it found 3 sites and traced 5 paths between sites, and 6 exchanges with one surface atom, of which DFT followed the lowest if it came within about 0.6 eV of the hops. Every energy here is DFT's, but which sites a saddle joins, and the stability of each point in other directions, rest on that corrected potential. An exchange that DFT didn't follow can still end far below the adatom's lowest site.", "left_out": "The energies have no zero-point or thermal part, and no spin–orbit coupling. The cell is neutral, and the surface has no defects but those named."}, "known_errors": ["No measurement on a strained, capped, alloyed or partly covered metal was compared. Against 87 measured barriers on flat faces, mostly of metals, r²SCAN+rVV10's median error is 26% (0.08 eV), more often too high than too low, which misses our mark of 20%. Between cases that share an adatom or a substrate and differ by over 0.1 eV, it has the right order in 169 of 186 pairs, with a mean error of 47% of the mean difference. The measurements have errors too, and those of different laboratories sometimes differ severalfold. On the 67 that all three have, the median errors are 25% in r²SCAN+rVV10, 26% in PBEsol and 19% in RPBE.", "Against 26 measured adsorption energies of metal atoms, nearly all on metals, r²SCAN+rVV10's median error is 26% (0.53 eV; always guessing the measured median gives 15%), and it binds too strongly in 21. That misses our mark of 10%.", "A harder search from other starts, begun on another potential, was made for 24 random cases of this sort. It changed none of 31 barriers by over 0.03 eV, and 2 more had a value in only one of the searches. Rearranged structures are only met by chance, and it met one over 0.1 eV below the usual search's lowest in 1 of those cases. In one its lowest site was 1.6 eV (20%) higher.", "In 15 random cases on flat metals, two more layers with a finer k-mesh and more vacuum changed barriers by a mean of 0.01 eV (2% of their mean size) and at most 0.03 eV, and adsorption energies by a mean of 0.04 eV (1% or less of their mean size) and at most 0.14 eV. In 1 case the larger cell gave no barrier. In one more the two cells' lowest sites were unlike structures, 2.8 eV apart.", "In 11 random cases on flat metals, a wider cell changed barriers by a mean of 0.01 eV (3% of their mean size) and at most 0.07 eV, and adsorption energies by a mean of 0.04 eV (1% of their mean size) and at most 0.11 eV. In one more the two cells' lowest sites were unlike structures, 1.1 eV apart."], "meanings": "An adsorption energy is from the clean slab and the free atom, and is negative where the atom binds. A barrier for hopping is the highest saddle on the lowest route that was found from the adatom's lowest site to a copy of it, less that site's energy. A structure counts as rearranged, and not as a site, if an atom of the slab has left its place, or if the adatom lies over 2 Å below where it would touch the slab from above (by covalent radii).", "energies_eV": {"barrier for hopping, in the easiest direction": {"RPBE": 0.344, "r²SCAN+rVV10": 0.286}, "adsorption energy": {"RPBE": -3.942, "r²SCAN+rVV10": -3.748}}, "rates_per_second": {"about": "At 25, 100, 250 and 400 °C, for crossing one copy of that saddle from the site that its barrier counts from, by transition-state theory with no tunnelling or recrossing. Every method takes RPBE's prefactors, which treat the adatom alone, on a held slab, as a quantum harmonic oscillator. The prefactors haven't been checked against measurements, and an error of 0.1 eV in a barrier changes a rate 49-fold at 25 °C and 5.6-fold at 400 °C.", "hopping, in the easiest direction": {"prefactor": "2.9e12, 2.9e12, 2.9e12, 2.9e12 (from vibrations of 3.0, 3.6 and 7.0 THz at the site, and 3.8 and 6.7 THz across the saddle)", "RPBE": "4.5e6, 6.6e7, 1.4e9, 7.7e9", "r²SCAN+rVV10": "4.3e7, 4.0e8, 5.1e9, 2.1e10"}}, "routes_in_RPBE": {"barrier for hopping, in the easiest direction": "Routes of this height span the whole plane. On the corrected potential one of them has 4 moves, of 1.6, 1.3, 1.3 and 1.6 Å, and advances by (2.5, 4.3) Å."}, "sites_and_saddles_in_RPBE": {"lowest site": {"place": "an hcp hollow (above an atom of the second layer)", "nearest_neighbours_A": "2 Co at 2.25, 1 Ru at 2.27", "height_over_the_clean_slab's_outermost_atom_A": 1.64, "most_displaced_atom_of_the_slab": "Ru, by 0.12 Å", "adatom's_Bader_charge_e": 0.43, "adatom's_Hirshfeld_moment_muB_along_the_top_layer's": -0.8, "change_in_the_work_function_eV": -0.83, "atoms_around_the_adatom_A": "Mo 0.00 0.00 0.00; Co 1.33 -0.64 -1.70; Co -1.33 -0.64 -1.70; Ru 0.00 1.66 -1.54; Co 0.00 -2.77 -1.70; Co 2.51 1.59 -1.72; Co -2.52 1.59 -1.72; Co 0.00 0.13 -3.73; Ru -2.52 -2.77 -1.65; Ru 2.52 -2.77 -1.65"}, "saddle of the hop": {"energy_over_the_lowest_site_eV": 0.344, "place": "0.3 Å from a bridge", "nearest_neighbours_A": "1 Co at 2.19, 1 Ru at 2.23", "height_over_the_clean_slab's_outermost_atom_A": 1.69, "most_displaced_atom_of_the_slab": "Ru, by 0.13 Å", "adatom's_Bader_charge_e": 0.41, "adatom's_Hirshfeld_moment_muB_along_the_top_layer's": -1.0, "change_in_the_work_function_eV": -0.86, "adatom's_rough_share_of_the_motion_along_the_path": 0.92, "atoms_around_the_adatom_A": "Mo 0.00 0.00 0.00; Co 0.44 -1.14 -1.82; Ru -0.92 1.23 -1.62; Co 1.64 1.12 -1.66; Co -2.11 -1.05 -1.71; Co 2.91 -1.06 -1.77; Co 0.39 3.33 -1.78; Co -0.88 -3.23 -1.78; Co -0.89 -0.33 -3.77; Ru 1.64 -3.23 -1.71; Co -3.41 1.14 -1.78; Co 1.65 -0.31 -3.77"}, "other site 1": {"energy_over_the_lowest_site_eV": 0.196, "place": "an hcp hollow (above an atom of the second layer)", "nearest_neighbours_A": "3 Co at 2.23", "height_over_the_clean_slab's_outermost_atom_A": 1.54, "most_displaced_atom_of_the_slab": "Co, by 0.09 Å", "adatom's_Bader_charge_e": 0.41, "adatom's_Hirshfeld_moment_muB_along_the_top_layer's": -1.0, "change_in_the_work_function_eV": -0.8, "atoms_around_the_adatom_A": "Mo 0.00 0.00 0.00; Co 1.34 -0.77 -1.62; Co 0.00 1.54 -1.61; Co -1.34 -0.77 -1.61; Ru 0.00 -2.89 -1.49; Ru 2.51 1.45 -1.49; Ru -2.51 1.45 -1.49; Co 0.00 0.00 -3.61; Co 2.52 -2.90 -1.64; Co 3.77 -0.73 -1.64; Co -2.52 -2.90 -1.64; Co 1.26 3.63 -1.64; Co -3.77 -0.73 -1.64; Co -1.26 3.63 -1.64"}}, "clean_surface": {"work_function_eV": {"RPBE": 4.86, "r²SCAN+rVV10": 5.18}, "top_layer's_d_band_centre_from_the_Fermi_level_eV": {"RPBE": {"Co": -1.37, "Ru": -1.28}}, "largest_Hirshfeld_moment_of_an_atom_muB": {"RPBE": 1.8, "r²SCAN+rVV10": 1.81}}, "free_atom": {"moment_muB": {"RPBE": 6.0, "r²SCAN+rVV10": 6.0}}, "run_times": ["r²SCAN+rVV10 relaxation of a bulk metal in the DFT code (2 atoms): 14 s on 8 vCPUs (AMD EPYC).", "r²SCAN+rVV10 relaxation of a clean slab (64 atoms): 328 s on 16 vCPUs (AMD EPYC).", "RPBE relaxation of a bulk metal in the DFT code (2 atoms): 13 s on 8 vCPUs (AMD EPYC).", "RPBE relaxation of a clean slab, 2 runs (64 atoms): 83 to 429 s each on 16 vCPUs (AMD EPYC 9755).", "search for sites and paths on the learned potential PET-OMat-S v1.0.0 (65 atoms): 314 s on 8 vCPUs (AMD EPYC).", "RPBE single points that steer the search in the DFT code, 5 runs (65 atoms): 149 to 738 s each on 16 vCPUs (AMD EPYC, AMD EPYC 9755, Intel Xeon, Intel Xeon 6975P-C).", "search for sites and paths on the learned potential PET-OMat-S v1.0.0, corrected to the DFT points so far, 4 runs (65 atoms): 65 to 536 s each on 8 vCPUs (AMD EPYC, Intel Xeon).", "RPBE points that settle a minimum, and its search for lower states, in the DFT code, 2 runs (65 atoms): 299 to 440 s each on 16 vCPUs (AMD EPYC, Intel Xeon 6975P-C).", "RPBE points that settle a saddle, and its search for lower states, in the DFT code, 2 runs (65 atoms): 336 to 668 s each on 16 vCPUs (AMD EPYC, Intel Xeon).", "RPBE single point of a clean slab, with the search for lower states, in the DFT code (64 atoms): 499 s on 16 vCPUs (Intel Xeon).", "RPBE states of a free atom in the DFT code (1 atoms): 9 s on 8 vCPUs (AMD EPYC).", "RPBE single points for the adatom's vibrations in the DFT code, 2 runs (65 atoms): 444 to 551 s each on 16 vCPUs (Intel Xeon, Intel Xeon 6975P-C).", "r²SCAN+rVV10 single point of a clean slab, with the search for lower states, in the DFT code (64 atoms): 939 s on 16 vCPUs (AMD EPYC 9755).", "r²SCAN+rVV10 states of a free atom in the DFT code (1 atoms): 32 s on 8 vCPUs (AMD EPYC).", "r²SCAN+rVV10 points that settle a minimum, and its search for lower states, in the DFT code, 2 runs (65 atoms): 907 to 950 s each on 16 vCPUs (Intel Xeon, Intel Xeon 6975P-C).", "r²SCAN+rVV10 points that settle a saddle, and its search for lower states, in the DFT code, 2 runs (65 atoms): 812 to 958 s each on 16 vCPUs (AMD EPYC, AMD EPYC 9755)."]}